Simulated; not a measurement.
{"film": "Rh", "face": "Rh(111)", "precursor": "RhCp(CO)2", "co_reactants": ["H2"], "abbreviations": {"CpH": "cyclopentadiene, C5H6", "Cp": "cyclopentadienyl, C5H5"}, "about": "A calculated cycle of thermal atomic layer deposition (ALD), in growth on one face of the film itself, so it says nothing of nucleation on another material. Its values are calculated, and use a measurement only where they say so. The precursor and the process may never have been tried, and volatility wasn't calculated. * marks an adsorbed species, (g) a gas and (s) a solid. Formulas show which atoms are joined, and no multiple bonds.", "caveat": "In rev-vdW-DF2's tests of this slab with Cl, CO and an adatom, a finer k-mesh than the energies' moved an energy of adsorption by up to 0.01 eV (0.6%), a wider cell (where the site was the same) by 0.04 eV (2.1%), and more held layers by 0.06 eV (3.0%), where the percentages are of those energies' mean size. The clean slab has no moment in rev-vdW-DF2, but r²SCAN+rVV10 has a magnetic state that is 3 meV an atom lower, which isn't used.", "series": ["Thermal ALD on Rh(111) with H2, in which the metal's precursor changes", "Thermal ALD on Rh(111) from RhCp(CO)2, in which the co-reactant changes", "Thermal ALD from RhCp(CO)2 and H2, in which the film or its face changes"], "conditions": "RhCp(CO)2 at 10 Pa for 2 s, then H2 at 100 Pa for 10 s, each followed by 5 s in vacuum.", "method": {"slab": "The slab was cut from the crystal at rev-vdW-DF2's lattice (a = 3.811 Å), and is 6.6 Å thick, with its lowest 50% of atoms held.", "dft": "Plane-wave PAW DFT in our DFT code. Each adsorbed fragment and each step was calculated alone on a slab about 11 to 14 Å wide. Learned potentials proposed poses and paths, and rev-vdW-DF2 gave the structures and the adsorbates' harmonic vibrations. r²SCAN+rVV10, optB88-vdW and RPBE are single points on those. optB88-vdW is close kin to rev-vdW-DF2, so their agreement shows little. RPBE has no dispersion, and can leave a molecule unbound on those structures, which acts as a false barrier to its landing, so its kinetics means little for bulky precursors.", "network": "The steps were listed by rule: the loss of each ligand, the scissions of small fragments, chosen transfers of H and of ligands, and the ways to volatile products. A step outside that list may be faster. A metal complex or silane that any of our cycles doses is taken only in the pose in which it lands, even where a step makes it on the face. Some have a form that is lower by 0.2 to about 2 eV, so such a step can be far too slow. A larger ligand breaks down only by the one or two routes that a rough search with the learned potential PET-MAD found easiest, and takes H in one order. That choice matters: for one Ru precursor, adding other cycles' carbon fragments cut the growth 7 to 600 times, and the precursor's own deposition thousands of times.", "rates": "Harmonic transition-state theory, on the adsorbates' own modes less a saddle's lowest, with those under 50 cm⁻¹ raised to that, and ideal gases with their full entropy. There's no tunnelling, and equivalent paths count once. Diffusion and a molecule's landing in its adsorbed state are assumed to have no barrier. An atom joins or leaves a solid, with no barrier, as a bare adatom. On a flat face a lone one usually lies well above the solid, so the last ligand may leave more easily at a real step or island. A metal atom can also do so with one of the face's O, as at a kink, and in a further run with one halogen. Either can give etching, which may or may not be real. Where DFT's layers of a compound film's own elements, or of Al or Zn, gather into islands, atoms also pass straight between those and the solids, which can speed etching as well as growth, though a step's values are a lone adatom's. Other atoms first have to leave theirs.", "simulation": "Our own mean-field rate equations, with 15 sites a nm² and nothing fitted to measurements, ran from the clean face for up to 100 cycles. Residues can go on building up for thousands, so even a growth that isn't marked as still changing may later fall, or stop. By-products never return, one with a metal, Si or B but no C or H leaves no faster than its vapour pressure in that functional allows (where it isn't also a reactant, and the calculated solids and 100 Pa of O2 can make it up; RPBE's is often many powers of ten above the others', and can give false etching), and the face keeps its structure. In a cycle, residues stay on top and block the face, and a solid that their chemical potentials favour is only noted. The precursor was also run by itself, on the steps that all its cycles on this face share, and once more with its metal's carbides, nitrides, oxides and phosphides free to grow and one atomic layer of the film within reach. Any carbon of its own can also become graphite, with no barrier, in a third such run, and in no other. In those three its own O, and its N except on a nitride, are crowded as its other fragments are. No other solid has a surface of its own, so the model can miss the growth of an oxide that ends a real window. The cycles ended sooner only where they repeated exactly, or were very slow to integrate. Any others are marked as still changing if their deposit varied by over 5% plus 0.005 atoms a nm² in the last 30, unless they swing. A swing's mean can depend on the time steps. Bare foreign adatoms that are under 1e-20 a site name no solid, unless the face also holds islands of them, or bare carbon chains.", "crowding": "A fragment's binding weakens as in DFT's layers of it, or of one with the same two or more atoms other than H, and steeply beyond the densest, which a small cell can make too sharp for a large ligand. Any other, and NH3, is raised by the layer's spreading pressure times its van der Waals footprint, and if it's volatile by at most its binding. Any attraction in DFT's layers is left out, unless single atoms gather into islands. A gas with a calculated vapour pressure counts as volatile above 1e-4 Pa, a sharp switch that can itself start or stop the growth. Only this cycle's own layers lend their curves, so another cycle on this face may crowd the same fragment differently. A molecule that may lie on top of the layer takes almost no room, so one that evaporates slowly can pile up past a layer. A metal complex's saddle is raised as its reactants are, and any other by the mean of its two sides. There are no hydrogen bonds between unlike species, so NH3 and H2O are hindered too much. In 5678 of our rev-vdW-DF2 calculations of a fragment or a saddle in a layer of another, made after this rule was chosen, the mean rise was 0.52 eV, and 0.80 eV by this rule, whose mean error was 0.50 eV (77% of the rises' mean size). 40% of those layers were of O, CO, Cl or F, and 75% on pure metals. A full layer can jam, since a step's products need their whole size in it, which can give a false lack of growth. Growth can be very sensitive to those sizes: making one residue 7% smaller cut one cycle's a hundredfold, and giving fragments that differ only in H their own sizes, in place of one, moved some onsets by over 200 K, in several functionals alike. The model also assumes that H crowds only H, that bare metal atoms crowd only each other, that a co-reactant's own O, N, halogen, Si, B, Al or Zn species crowd only each other (but for O beside a halide or oxide precursor), and that all the rest crowd each other. In DFT's layers those groups do crowd each other. The assumption stands in for a real layer's defects and for reactions on top of it, so the groups' amounts can add up to more than a real face holds. One further run has a single group. Where a layer was calculated in two cells, and its lone fragment binds more strongly in the wider one than in the narrower, that gain counts as part of the crowding here, also for the fragments that take its curve, and so isn't in the printed steps."}, "checks_against_measurements": ["This model missed our pass mark against published processes (70% of each outcome right, and temperatures within 50 K, better than guessing their median and 75% in order). So did an earlier version, whose cases guided its changes. It ran at its own doses, on flat faces, and is fitted to no case, but wasn't built blind to any. Growth counted, self-limited or not, at any temperature that the paper tried, unless one foreign solid stayed favoured. The figures are rev-vdW-DF2's. Its new cases are too few for a pass. Of 6 processes that grew the metal, it grew it in 3, but all of those are just old cases with one more dose. In 6 that grew an oxide or a nitride, it grew no metal, but nothing else either. For 7 precursors, its temperatures of decomposition were a mean 219 K from the published ones (42% of the absolute temperature; +162 K with its sign), or 120 K (23%; +40 K) if their carbon can become graphite, against 85 K for guessing their median. Many of the published ones are only upper bounds, and one is disputed. On the old cases, which are no test of the changes, it grew the metal in 19 of the 24 that did (RPBE in 4, and rev-vdW-DF2 in 2 if every adsorbate crowds every other), and wrongly in 3 of the 11 that didn't. It was off by 78 K (16%; +58 K) in 18 lowest reported temperatures of growth, against 47 K for guessing, and by 267 K (50%; +255 K) in 8 of decomposition, or 126 K (24%; +37 K) with graphite, against 86 K. Temperatures outside 50 to 650 °C count as those ends, and without graphite 9 of the 15 precursors didn't decompose below 650 °C. Most of the processes that grew the metal burn the ligands of Ru, Rh or Ir, and none confirms the model's growth from a chloride, or of a silicide or an aluminide.", "Against the tabulated enthalpies of 26 whole reactions of 12 precursors (halides, carbonyls and RuO₄), for each molecule of precursor, the mean absolute error was 1.57 eV (47% of the mean size) in rev-vdW-DF2, 1.59 (47%) in r²SCAN+rVV10, 1.94 (57%) in optB88-vdW and 1.76 (52%) in RPBE. Every one was too far uphill in every method, so the methods' spread doesn't show this error. VASP repeated three of them in all but RPBE, and was a further 0.05 to 0.36 eV uphill (2% to 13% of the error). In rev-vdW-DF2, 93 differences between them of over 0.3 eV (5.1 on average) were 15% off, and 95% had the right sign. So rev-vdW-DF2 missed our pass mark (0.5 eV and 15%). For 3 that burn two precursors' ligands, the mean absolute error was 5.53 eV (8.9% of the mean size) in rev-vdW-DF2, 4.46 (7.1%) in r²SCAN+rVV10, 5.67 (9.1%) in optB88-vdW and 4.88 (7.8%) in RPBE. So rev-vdW-DF2 missed our pass mark (the same).", "Against 15 barriers of small molecules on Ru, Rh, Ir and NiAl, derived from measurements (three are those of functionals that match molecular beams, one of them RPBE), the mean absolute error was 0.41 eV (46% of the mean size) in rev-vdW-DF2, 0.50 (55%) in r²SCAN+rVV10, 0.35 (39%) in optB88-vdW and 0.16 (18%) in RPBE. On average rev-vdW-DF2 put the 7 from the gas 0.56 eV (77%) too low, the 5 splittings on the surface 0.29 eV (31%) too low and the 3 recombinations 0.28 eV (22%) too high. In rev-vdW-DF2, 29 differences between them of over 0.2 eV (0.87 on average) were 58% off, and 86% had the right sign. So rev-vdW-DF2 missed our pass mark (0.2 eV and 25%, with differences under 50% off and 85% right in sign). RPBE met it. Trends between faces are barely tested. No measured case had a halogen, a precursor or a large ligand, or was on Mo or a silicide.", "Against 9 binding energies of H, O and small molecules on Ru, Rh and Ir, derived from measurements, the mean absolute error was 0.33 eV (29% of the mean size) in rev-vdW-DF2, 0.49 (43%) in r²SCAN+rVV10, 0.33 (29%) in optB88-vdW and 0.29 (25%) in RPBE. In rev-vdW-DF2, all of them were too strong. RPBE's error is mostly that of NH₃ and two alkanes, which it binds too weakly or not at all. In rev-vdW-DF2, 7 differences between them of over 0.2 eV (0.61 on average) were 25% off, and 100% had the right sign. So rev-vdW-DF2 missed our pass mark (0.2 eV and 25%, with differences under 50% off and 85% right in sign). Trends between faces are barely tested. No measured case had a halogen, a precursor or a large ligand, or was on Mo or a compound."], "this_network": {"fragments": 65, "steps": {"with a saddle": 92, "with an estimated top": 2}, "layers": 12}, "how_steps_are_given": "Each functional's list is the reaction energy and the barrier (electronic, in eV), and log10 of the rate constant per second at 200, 300 and 400 °C. All are for the bare face, and count from reactants that lie apart, so crowding changes them. A rate is the constant times each reactant's coverage, and a landing's is for one site at its dose's pressure. The bonds and the prefactor are rev-vdW-DF2's, and the prefactor goes with the electronic barrier at 300 °C. The lists of fastest steps rank only scissions, chosen transfers and desorption, and not additions or most other reverse steps, which may be faster.", "cycle": {"simulation": "rev-vdW-DF2's at 350 °C", "outcome": "self-limited growth", "its last cycle's balance for each Rh atom, to two figures, without traces but with side reactions, which an endless supply of gas can make huge": "RhCp(CO)2(g) + 4.5 H2(g) → Rh(s) + 0.41 CpH(g) + 0.049 C2H4(g) + 2 CO(g) + 2.9 CH4(g)", "route": "One closed route along that cycle's net flows, for one unit of Rh. Others run beside it, so its net reaction needn't be the balance.", "net": {"reaction": "RhCp(CO)2(g) + 17/6 H2(g) → Rh(s) + 2/3 CpH(g) + 2 CO(g) + 5/3 CH4(g)", "electronic energy, and free energy at 200, 300 and 400 °C with each gas at 1 bar, in eV": {"rev-vdW-DF2": [-0.65, -0.87, -0.98, -1.07], "r²SCAN+rVV10": [-0.79, -1.0, -1.11, -1.21], "optB88-vdW": [-0.73, -0.94, -1.05, -1.15], "RPBE": [-0.82, -1.03, -1.14, -1.24]}, "agreement": "The functionals agree on the sign at 300 °C, where they differ by up to 0.16 eV, or 15% of its mean size.", "by_other_methods": {"about": "Enthalpy at 298 K, partly from measurement. The gases and the solid's free atoms are in each method, in Gaussians, with rev-vdW-DF2's vibrations. The atoms condense by their elements' measured enthalpies of sublimation (CRC Handbook, 2000), and a compound forms from its elements in rev-vdW-DF2. It has no spin–orbit coupling, whose lowering of a heavy atom would put deposition further downhill. No rate or simulation uses it. Against the tabulated enthalpies of 12 reductions of gaseous halides and oxides by H₂, the mean absolute error was 0.46 eV (20% of the mean size) in ωB97M-V, 0.55 (23%) in ωB97M(2) and 0.35 (15%) in CCSD(T). So ωB97M-V missed our pass mark (0.5 eV and 15%). On the 26 reactions by which the slabs' methods were checked, the mean absolute error was 0.72 eV (21% of the mean size) in ωB97M-V, 0.85 (25%) in ωB97M(2) and 0.32 (9.4%) in CCSD(T). On the 3 that burn ligands, the mean absolute error was 1.68 eV (2.7% of the mean size) in ωB97M-V, 1.68 (2.7%) in ωB97M(2) and 0.32 (2.1%) in CCSD(T) (on the 1 that gave a value). No scored case had Rh or Ir.", "enthalpy_at_25_°C_eV": {"CCSD(T)": -1.05, "ωB97M-V": -1.58, "ωB97M(2)": -0.81}}}, "doses": [{"dose": "RhCp(CO)2", "sum": "RhCp(CO)2(g) → Rh(s) + 2/3 CpH(g) + 1/3 CCHCHCHC* + 2 CO(g)", "steps": [{"step": "RhCp(CO)2(g) → RhCp(CO)2*", "rev-vdW-DF2": [-3.17, 0.0, 3.7, 3.7, 3.7], "r²SCAN+rVV10": [-3.64, 0.0, 3.7, 3.7, 3.7], "optB88-vdW": [-3.18, 0.0, 3.7, 3.7, 3.7], "RPBE": [-1.42, 0.0, 3.7, 3.7, 3.7]}, {"step": "RhCp(CO)2* → RhCp(CO)* + CO*", "rev-vdW-DF2": [-0.6, 0.05, 12.2, 12.3, 12.4], "r²SCAN+rVV10": [-0.75, 0.04, 12.3, 12.4, 12.5], "optB88-vdW": [-0.46, 0.05, 12.2, 12.3, 12.4], "RPBE": [-0.03, 0.03, 12.4, 12.5, 12.5], "bonds_at_the_saddle": "Rh–C 2.53 Å", "log10_prefactor": 12.8}, {"step": "RhCp(CO)* → Rh(Cp)* + CO*", "rev-vdW-DF2": [0.0, 0.23, 10.4, 11.0, 11.4], "r²SCAN+rVV10": [0.11, 0.31, 9.5, 10.3, 10.8], "optB88-vdW": [-0.04, 0.14, 11.4, 11.8, 12.1], "RPBE": [-0.66, 0.0, 13.0, 13.1, 13.1], "bonds_at_the_saddle": "Rh–C 2.68 Å", "log10_prefactor": 13.0}, {"step": "Rh(Cp)* → Rh* + (Cp)*", "note": "Its top is the highest of several saddles.", "rev-vdW-DF2": [0.07, 0.71, 4.7, 5.9, 6.7], "r²SCAN+rVV10": [0.01, 0.66, 5.2, 6.3, 7.1], "optB88-vdW": [0.13, 0.76, 4.1, 5.4, 6.3], "RPBE": [0.69, 1.3, -1.6, 0.7, 2.3], "bonds_at_the_saddle": "Rh–C 2.08 Å", "log10_prefactor": 12.1}, {"step": "(Cp)* → CHCHCHCHCH*", "times": "1/3", "rev-vdW-DF2": [0.36, 1.14, 1.6, 3.6, 5.0], "r²SCAN+rVV10": [0.31, 1.17, 1.3, 3.3, 4.8], "optB88-vdW": [0.44, 1.2, 0.9, 3.0, 4.5], "RPBE": [0.47, 1.23, 0.6, 2.8, 4.3], "bonds_at_the_saddle": "C–C 1.99 Å", "log10_prefactor": 13.6}, {"step": "CHCHCHCHCH* → CHCHCHCHC* + H*", "times": "1/3", "rev-vdW-DF2": [-0.25, 0.33, 10.6, 11.1, 11.4], "r²SCAN+rVV10": [-0.31, 0.31, 10.8, 11.2, 11.5], "optB88-vdW": [-0.2, 0.38, 10.0, 10.6, 11.0], "RPBE": [-0.22, 0.37, 10.2, 10.7, 11.1], "bonds_at_the_saddle": "C–H 1.57 Å", "log10_prefactor": 13.9}, {"step": "CHCHCHCHC* → CCHCHCHC* + H*", "times": "1/3", "rev-vdW-DF2": [-0.23, 0.39, 10.6, 11.1, 11.6], "r²SCAN+rVV10": [-0.3, 0.35, 11.0, 11.5, 11.9], "optB88-vdW": [-0.21, 0.42, 10.2, 10.8, 11.3], "RPBE": [-0.27, 0.37, 10.8, 11.3, 11.7], "bonds_at_the_saddle": "C–H 1.50 Å", "log10_prefactor": 14.5}, {"step": "(Cp)* + H* → CpH*", "times": "2/3", "rev-vdW-DF2": [0.63, 0.9, 3.4, 5.1, 6.3], "r²SCAN+rVV10": [0.73, 0.96, 2.8, 4.7, 5.9], "optB88-vdW": [0.55, 0.93, 3.2, 4.9, 6.2], "RPBE": [0.53, 0.89, 3.6, 5.3, 6.4], "bonds_at_the_saddle": "C–H 1.48 Å", "log10_prefactor": 13.1}, {"step": "CpH* → CpH(g)", "times": "2/3", "rev-vdW-DF2": [2.29, 2.29, -6.0, -1.8, 1.1], "r²SCAN+rVV10": [2.66, 2.66, -9.9, -5.1, -1.7], "optB88-vdW": [2.19, 2.19, -4.9, -1.0, 1.8], "RPBE": [0.8, 0.8, 9.9, 11.3, 12.2], "log10_prefactor": 18.3}, {"step": "CO* → CO(g)", "times": "2", "rev-vdW-DF2": [2.1, 2.1, -5.7, -1.9, 0.7], "r²SCAN+rVV10": [2.3, 2.3, -7.8, -3.7, -0.8], "optB88-vdW": [2.0, 2.0, -4.6, -1.0, 1.5], "RPBE": [1.58, 1.58, -0.2, 2.7, 4.6], "log10_prefactor": 16.6}, {"step": "Rh* → Rh(s)", "reaction_energy_eV": {"rev-vdW-DF2": -1.55, "r²SCAN+rVV10": -1.62, "optB88-vdW": -1.47, "RPBE": -1.36}}]}, {"dose": "H2", "sum": "1/3 CCHCHCHC* + 17/6 H2(g) → 5/3 CH4(g)", "steps": [{"step": "H2(g) → H2*", "times": "17/6", "rev-vdW-DF2": [-0.47, 0.0, 5.8, 5.7, 5.7], "r²SCAN+rVV10": [-0.65, 0.0, 5.8, 5.7, 5.7], "optB88-vdW": [-0.39, 0.0, 5.8, 5.7, 5.7], "RPBE": [-0.22, 0.0, 5.8, 5.7, 5.7]}, {"step": "H2* → 2 H*", "times": "17/6", "rev-vdW-DF2": [-0.57, 0.02, 13.0, 13.1, 13.1], "r²SCAN+rVV10": [-0.62, 0.01, 13.0, 13.1, 13.1], "optB88-vdW": [-0.53, 0.04, 13.0, 13.1, 13.1], "RPBE": [-0.53, 0.03, 13.0, 13.1, 13.1], "bonds_at_the_saddle": "H–H 1.17 Å", "log10_prefactor": 13.3}, {"step": "CCHCHCHC* + H* → CHCHCHCHC*", "times": "1/3", "rev-vdW-DF2": [0.23, 0.62, 6.4, 7.6, 8.4], "r²SCAN+rVV10": [0.3, 0.65, 6.1, 7.3, 8.2], "optB88-vdW": [0.21, 0.63, 6.3, 7.5, 8.3], "RPBE": [0.27, 0.64, 6.2, 7.4, 8.3], "bonds_at_the_saddle": "C–H 1.50 Å", "log10_prefactor": 13.0}, {"step": "CHCHCHCHC* → CHCHCHC* + CH*", "times": "1/3", "rev-vdW-DF2": [0.06, 1.15, 1.6, 3.7, 5.1], "r²SCAN+rVV10": [-0.03, 1.19, 1.2, 3.3, 4.8], "optB88-vdW": [0.15, 1.14, 1.7, 3.7, 5.2], "RPBE": [0.12, 1.09, 2.3, 4.2, 5.6], "bonds_at_the_saddle": "C–C 1.96 Å", "log10_prefactor": 13.8}, {"step": "CHCHCHC* → CHCHC* + CH*", "times": "1/3", "rev-vdW-DF2": [0.0, 0.92, 3.6, 5.3, 6.4], "r²SCAN+rVV10": [-0.09, 0.96, 3.2, 4.9, 6.1], "optB88-vdW": [0.0, 0.94, 3.4, 5.1, 6.3], "RPBE": [-0.01, 0.94, 3.5, 5.1, 6.3], "bonds_at_the_saddle": "C–C 1.94 Å", "log10_prefactor": 13.4}, {"step": "CHCHC* → CHC* + CH*", "times": "1/3", "rev-vdW-DF2": [-0.07, 1.14, 2.0, 4.1, 5.5], "r²SCAN+rVV10": [-0.16, 1.19, 1.5, 3.6, 5.1], "optB88-vdW": [0.0, 1.17, 1.7, 3.8, 5.2], "RPBE": [-0.01, 1.18, 1.6, 3.7, 5.2], "bonds_at_the_saddle": "C–C 2.00 Å", "log10_prefactor": 14.1}, {"step": "CHC* + H* → C2H2*", "times": "1/3", "rev-vdW-DF2": [-0.27, 0.7, 6.0, 7.3, 8.3], "r²SCAN+rVV10": [-0.17, 0.75, 5.4, 6.8, 7.8], "optB88-vdW": [-0.4, 0.7, 6.0, 7.3, 8.3], "RPBE": [-0.39, 0.7, 6.0, 7.3, 8.2], "bonds_at_the_saddle": "C–H 1.61 Å", "log10_prefactor": 13.5}, {"step": "C2H2* → 2 CH*", "times": "1/3", "rev-vdW-DF2": [-0.46, 0.68, 6.0, 7.1, 8.0], "r²SCAN+rVV10": [-0.57, 0.65, 6.3, 7.4, 8.2], "optB88-vdW": [-0.4, 0.73, 5.4, 6.7, 7.6], "RPBE": [-0.4, 0.72, 5.5, 6.8, 7.7], "bonds_at_the_saddle": "C–C 2.31 Å", "log10_prefactor": 13.1}, {"step": "CH* + H* → CH2*", "times": "5/3", "rev-vdW-DF2": [0.59, 0.64, 6.3, 7.5, 8.4], "r²SCAN+rVV10": [0.65, 0.69, 5.7, 7.1, 8.0], "optB88-vdW": [0.56, 0.64, 6.3, 7.6, 8.4], "RPBE": [0.55, 0.62, 6.6, 7.8, 8.6], "bonds_at_the_saddle": "C–H 1.44 Å", "log10_prefactor": 13.2}, {"step": "CH2* + H* → CH3*", "times": "5/3", "rev-vdW-DF2": [0.18, 0.59, 6.7, 7.9, 8.7], "r²SCAN+rVV10": [0.23, 0.64, 6.1, 7.4, 8.3], "optB88-vdW": [0.12, 0.58, 6.8, 7.9, 8.8], "RPBE": [0.14, 0.58, 6.8, 7.9, 8.8], "bonds_at_the_saddle": "C–H 1.58 Å", "log10_prefactor": 13.1}, {"step": "CH3* + H* → CH4*", "times": "5/3", "rev-vdW-DF2": [0.05, 0.67, 6.7, 8.0, 9.0], "r²SCAN+rVV10": [0.22, 0.79, 5.3, 6.9, 8.1], "optB88-vdW": [-0.15, 0.57, 7.7, 8.9, 9.8], "RPBE": [-0.47, 0.44, 9.0, 10.0, 10.7], "bonds_at_the_saddle": "C–H 1.55 Å", "log10_prefactor": 13.9}, {"step": "CH4* → CH4(g)", "times": "5/3", "rev-vdW-DF2": [0.14, 0.14, 11.2, 11.3, 11.3], "r²SCAN+rVV10": [0.21, 0.21, 10.6, 10.8, 10.9], "optB88-vdW": [0.19, 0.19, 10.8, 10.9, 11.0], "RPBE": [-0.11, 0.0, 13.0, 13.1, 13.1], "log10_prefactor": 12.6}]}]}, "competing_reactions": {"fastest_steps_of_each_reactant_and_ligand": {"RhCp(CO)2*": [{"step": "RhCp(CO)2* → RhCp(CO)* + CO*", "values": "as above"}, {"step": "RhCp(CO)2* → Rh(cyclo[CCHCHCHCH])(CO)2* + H*", "rev-vdW-DF2": [-0.88, 0.53, 8.7, 9.4, 9.8], "r²SCAN+rVV10": [-1.12, 0.44, 9.7, 10.2, 10.5], "optB88-vdW": [-0.66, 0.75, 6.4, 7.4, 8.2], "RPBE": [-0.12, 1.17, 2.0, 3.8, 5.1], "bonds_at_the_saddle": "C–H 1.58 Å", "log10_prefactor": 14.0}, {"step": "RhCp(CO)2* → Rh(CO)2* + (Cp)*", "note": "Its top is the highest of several saddles.", "rev-vdW-DF2": [-0.84, 0.44, 8.4, 9.1, 9.6], "r²SCAN+rVV10": [-1.05, 0.42, 8.6, 9.3, 9.8], "optB88-vdW": [-0.68, 0.44, 8.4, 9.2, 9.7], "RPBE": [-0.24, 0.63, 6.4, 7.5, 8.2], "bonds_at_the_saddle": "Rh–C 2.20 Å", "log10_prefactor": 13.0}, {"step": "RhCp(CO)2* → RhCp(CO)2(g)", "rev-vdW-DF2": [3.17, 3.17, -15.2, -9.4, -5.4], "r²SCAN+rVV10": [3.64, 3.64, -20.1, -13.5, -8.9], "optB88-vdW": [3.18, 3.18, -15.2, -9.4, -5.4], "RPBE": [1.42, 1.42, 3.6, 6.1, 7.8], "log10_prefactor": 18.5}], "H2*": [{"step": "H2* → 2 H*", "values": "as above"}, {"step": "H2* → H2(g)", "rev-vdW-DF2": [0.47, 0.47, 9.4, 10.2, 10.7], "r²SCAN+rVV10": [0.65, 0.65, 7.4, 8.6, 9.3], "optB88-vdW": [0.39, 0.39, 10.3, 10.9, 11.3], "RPBE": [0.22, 0.22, 12.0, 12.3, 12.6], "log10_prefactor": 14.3}], "(Cp)*": [{"step": "(Cp)* → cyclo[CCHCHCHCH]* + H*", "rev-vdW-DF2": [0.69, 1.13, 2.8, 4.7, 6.0], "r²SCAN+rVV10": [0.66, 1.16, 2.6, 4.5, 5.9], "optB88-vdW": [0.74, 1.19, 2.3, 4.2, 5.6], "RPBE": [0.74, 1.19, 2.3, 4.2, 5.6], "bonds_at_the_saddle": "C–H 1.71 Å", "log10_prefactor": 14.7}, {"step": "(Cp)* → CHCHCHCHCH*", "values": "as above"}], "CO*": [{"step": "CO* → CO(g)", "values": "as above"}, {"step": "CO* → C* + O*", "rev-vdW-DF2": [0.96, 2.8, -16.9, -11.8, -8.2], "r²SCAN+rVV10": [0.79, 2.83, -17.2, -12.1, -8.4], "optB88-vdW": [1.0, 2.84, -17.4, -12.2, -8.5], "RPBE": [1.24, 3.04, -19.5, -13.9, -10.0], "bonds_at_the_saddle": "C–O 1.86 Å", "log10_prefactor": 12.8}]}, "the_precursor_alone": {"about": "One dose and purge of the precursor on the clean face at 400 °C, in rev-vdW-DF2's simulation.", "gases_given_off_less_taken_up_per_nm2": {"CO(g)": 8.8, "RhCp(CO)2(g)": -4.4, "H2(g)": 3.8, "CpH(g)": 0.42, "C2H2(g)": 0.018}, "left_on_each_nm2": {"CCHCHCHC*": 3.7, "CCHCHC*": 0.29}, "one_of_its_routes": "RhCp(CO)2(g) → Rh(s) + CCHCHCHC* + 2 CO(g) + H2(g)", "steps": [{"step": "RhCp(CO)2(g) → RhCp(CO)2*", "values": "as above"}, {"step": "RhCp(CO)2* → RhCp(CO)* + CO*", "values": "as above"}, {"step": "RhCp(CO)* → Rh(Cp)* + CO*", "values": "as above"}, {"step": "Rh(Cp)* → Rh* + (Cp)*", "values": "as above"}, {"step": "(Cp)* → cyclo[CCHCHCHCH]* + H*", "values": "as above"}, {"step": "cyclo[CCHCHCHCH]* → CHCHCHCHC*", "rev-vdW-DF2": [-0.57, 0.85, 4.3, 5.8, 6.9], "r²SCAN+rVV10": [-0.67, 0.87, 4.1, 5.6, 6.7], "optB88-vdW": [-0.51, 0.9, 3.8, 5.4, 6.5], "RPBE": [-0.5, 0.89, 3.9, 5.4, 6.6], "bonds_at_the_saddle": "C–C 1.98 Å", "log10_prefactor": 13.3}, {"step": "CHCHCHCHC* → CCHCHCHC* + H*", "values": "as above"}, {"step": "CO* → CO(g)", "times": "2", "values": "as above"}, {"step": "2 H* → H2*, with no saddle by assumption", "note": "Many starts of H2* fell apart as they relaxed on the learned potential PET-MAD, so the simulation lets it split and rejoin with no saddle, beside any path that has one. DFT didn't test that.", "reaction_energy_eV": {"rev-vdW-DF2": 0.57, "r²SCAN+rVV10": 0.62, "optB88-vdW": 0.53, "RPBE": 0.53}}, {"step": "H2* → H2(g)", "values": "as above"}, {"step": "Rh* → Rh(s)", "values": "as above"}]}, "by_thermodynamics": {"about": "Each reactant's most favourable overall reaction by itself or with the film, whatever its rate, among the calculated solids and this network's gases, by rev-vdW-DF2's free energy at 300 °C.", "RhCp(CO)2": {"reaction": "RhCp(CO)2(g) → Rh(s) + 19/4 C(s) + CO2(g) + 5/4 CH4(g)", "electronic energy, and free energy at 200, 300 and 400 °C with each gas at 1 bar, in eV": {"rev-vdW-DF2": [-3.49, -3.92, -4.01, -4.08], "r²SCAN+rVV10": [-3.61, -4.04, -4.12, -4.2], "optB88-vdW": [-3.52, -3.95, -4.04, -4.11], "RPBE": [-2.49, -2.91, -3.0, -3.07]}, "agreement": "The functionals agree on the sign at 300 °C, where they differ by up to 1.12 eV, or 30% of its mean size."}, "H2": "none"}, "decomposition_in_the_gas": {"method": "Single points in Gaussian bases in our DFT code, on PBE0-D3(BJ) structures, for the single steps that a search with the learned potential OrbMol-v2 found likeliest. Saddles have transition-state theory's rates, and bonds that break without one a ceiling, from rejoining at every collision. The rates are for 10 Pa of the vapour in 100 Pa of N2, and are forward ones alone, so less is lost where the products rejoin. Surfaces, chains and routes of several steps aren't counted, and can be far faster. Against 5 measured rates of silanes' and aluminium alkyls' eliminations at high pressure, the rates were off by a mean factor of 18.1 in ωB97M-V, 19.8 in PBE0-D3(BJ) and 86.0 in r²SCAN-D4. As free-energy barriers, in ωB97M-V, 8 differences between them of over 0.2 eV (0.68 on average) were 29% off, and 100% had the right sign. So ωB97M-V missed our pass mark (tenfold, with differences under 50% off and 85% right in sign). No transition metal's rate was checked, nor the slowing at low pressure. These rates aren't in the simulation.", "RhCp(CO)2": {"fastest_at_400_°C": "RhCp(CO)2 → RhCp(CO) + CO", "log10 of a ceiling on the calculated channels' forward rate per second at 200, 300 and 400 °C": {"ωB97M-V": [-5.1, -1.1, 1.8], "PBE0-D3(BJ)": [-8.3, -3.7, -0.5], "r²SCAN-D4": [-9.8, -5.0, -1.6], "ωB97M(2)": [-7.9, -3.4, -0.2], "CCSD(T)": [-7.0, -2.6, 0.5]}}, "H2": {"fastest_at_400_°C": "H2 → 2 H", "log10 of a ceiling on the calculated channels' forward rate per second at 200, 300 and 400 °C": {"ωB97M-V": [-39.8, -31.6, -25.8], "PBE0-D3(BJ)": [-38.0, -30.1, -24.5], "r²SCAN-D4": [-39.4, -31.3, -25.6], "ωB97M(2)": [-39.8, -31.6, -25.8], "CCSD(T)": [-40.2, -31.9, -26.1]}}}}, "simulated_growth": {"about": "Simulated every 25 °C. Growth is the metal's atoms a nm² in the last cycle, and counts from 0.15. It's unlimited, as in chemical vapour deposition, if it's over 30 or if a dose of the precursor by itself still deposits over a quarter as much after 200 to 1,900 s of it, on the shared steps, which lack any traps or routes that this cycle's add. That deposit may then still be changing, by tenfold or more. What one reactant deposits otherwise is named at about that share, and etching is a net loss of the metal. Such rates assume an endless supply of gas. Self-limited growth needn't be saturated, since the cycle may clear the residues that stop a reactant by itself. A window is where growth is self-limited, the metal's share of the deposit is within 9 at.% of the film's, the precursor doesn't go on depositing with its residues, and no foreign solid is named. One is named only if it's favoured at the end of every dose (in unlimited growth, of the precursor's), among the elements and the incomplete set of compounds, nearly all binary, that were calculated. The face also has to hold over one atom a nm² of each of its foreign elements, even if only in whole ligands, so a solid may be favoured within a window too. Of several, the one that gains most for each of its atoms is named, though another may be more stable. Wherever growth passed those tests as self-limited, up to five cycles were also run with the precursor's dose 100 times as long, and likewise with that of any co-reactant with Al or Zn. The precursor's part of a deposit is its metal, and that co-reactant's is all the rest. Unless that part was then under 4.5 atoms a nm², or under 7.5 times the usual growth, whole runs followed with the dose 10 and 100 times as long, and one that swings gives its mean. A rise from one length to the next is steep if each usual dose's length adds over 0.15 atoms a nm², and over a quarter of the usual growth. Growth doesn't count as self-limited where that part passes 45 atoms a nm² (80 for the precursor on a metal, with a co-reactant of Si or B, or with one of Al or Zn where the precursor alone deposits under 0.15) with or after a steep rise, even if it then levels off. Where the hundredfold dose gave under 45, but over 13.5 and over 22.5 times the usual growth, a dose 1,000 times as long was run too, which counts only if its own rise is steep. All those runs start from the clean face, which a longer dose can poison sooner, so a rise can be missed. The amounts are given up to 400 °C, and not for the further runs. All four functionals put every checked deposition from a halide, a carbonyl or RuO4 too far uphill, by about half of its enthalpy's mean size, so a lack of growth, or etching, may be false even where they agree.", "doubt": "The precursor's carbon has no sink in the model's main runs, so any that stays shuts the face, and limits the growth by assumption. A lack of deposition by the precursor alone, or a window's upper end, is therefore no sign that it's stable. In the other limit, if its carbon can also become graphite with no barrier, which may be too easy, the precursor alone first goes on depositing at 400 °C in rev-vdW-DF2. Only bare C atoms and chains become graphite, so any other fragments can jam the face, and delay that by over 100 K. ", "rev-vdW-DF2": {"outcomes": {"50 to 75 °C": "no growth of Rh", "100 °C": "self-limited growth", "125 to 275 °C": "self-limited growth, with solid C favoured", "300 to 650 °C": "self-limited growth"}, "°C": [100, 150, 200, 250, 300, 350, 400], "Rh in a cycle": [0.26, 0.44, 0.67, 2.3, 7.0, 5.6, 4.4], "Rh from the precursor alone, with no sink for its carbon": [0.02, 0, 0, 0, 0, 0, 0], "Rh from the precursor alone, if its residues can form solids, and its carbon graphite, with no barrier": [0.02, 0, 0, 0, 0, 0.008, 0.45], "still_changing_in_the_last_cycle": "150 to 175 °C", "C left in broken ligands by its first dose": [4.9, 9.7, 20, 20, 20, 20, 20], "at_75_°C_where_the_cycles_give_no_growth": {"left_on_each_nm2": {"CO*": 12, "H*": 0.99}, "most_limiting_step": "CO* → CO(g), in the dose and purge of RhCp(CO)2. Its barrier on the bare face is 2.10 eV. Made ten times faster both ways, it raises the growth a few cycles later from 0.029 to 0.18, the most of 6 tried that pile up no residue. Over the last 20 of 200 more cycles the mean growth is 0.18 with that haste, and 0.028 without."}}, "r²SCAN+rVV10": {"outcomes": {"50 to 125 °C": "no growth of Rh", "150 to 175 °C": "self-limited growth", "200 °C": "no growth of Rh", "225 to 650 °C": "self-limited growth"}, "°C": [100, 150, 200, 250, 300, 350, 400], "Rh in a cycle": [0.019, 0.34, 0.089, 7.7, 10, 8.5, 6.4], "Rh from the precursor alone, with no sink for its carbon": [0, 0.028, 0, 0, 0, 0, 0], "Rh from the precursor alone, if its residues can form solids, and its carbon graphite, with no barrier": [0, 0.028, 0, 0, 0, 0, 0.37], "still_changing_in_the_last_cycle": "150 to 175 °C", "earlier_cycles_that_did_grow_where_the_last_doesn't,_if_ten_or_more": {"125 °C": 25, "200 °C": 43}, "C left in broken ligands by its first dose": [4.1, 7.7, 10, 20, 20, 20, 20], "at_125_°C_where_the_cycles_give_no_growth": {"left_on_each_nm2": {"CO*": 9.6, "H*": 4.0, "CCHCHCHC*": 0.49, "CCHCHC*": 0.089}, "most_limiting_step": "CO* → CO(g), in the dose and purge of RhCp(CO)2. Its barrier on the bare face is 2.30 eV. Made ten times faster both ways, it raises the growth a few cycles later from 0.14 to 0.47, the most of 7 tried that pile up no residue. Over the last 20 of 200 more cycles the mean growth is 0.42 with that haste, and 0.14 without."}}, "optB88-vdW": {"outcomes": {"50 °C": "no growth of Rh", "75 °C": "no growth of Rh, with solid C favoured", "100 to 300 °C": "self-limited growth, with solid C favoured", "325 to 650 °C": "self-limited growth"}, "°C": [100, 150, 200, 250, 300, 350, 400], "Rh in a cycle": [0.21, 0.57, 0.34, 1.4, 5.7, 5.6, 4.4], "Rh from the precursor alone, with no sink for its carbon": [0.024, 0, 0, 0, 0, 0, 0], "Rh from the precursor alone, if its residues can form solids, and its carbon graphite, with no barrier": [0.024, 0, 0, 0, 0, 0.0084, 0.31], "still_changing_in_the_last_cycle": "175 to 200 °C", "earlier_cycles_that_did_grow_where_the_last_doesn't,_if_ten_or_more": {"50 °C": 10, "75 °C": 12}, "C left in broken ligands by its first dose": [1.4, 14, 20, 20, 20, 20, 20], "at_75_°C_where_the_cycles_give_no_growth": {"left_on_each_nm2": {"CO*": 11, "CCHCHCHC*": 0.19}, "most_limiting_step": "CO* → CO(g), in the dose and purge of RhCp(CO)2. Its barrier on the bare face is 2.00 eV. Made ten times faster both ways, it raises the growth a few cycles later from 0.095 to 0.62, the most of 7 tried that pile up no residue. Over the last 20 of 200 more cycles the mean growth is 0.49 with that haste, and 0.1 without."}}, "RPBE": {"outcomes": {"50 °C": "no growth of Rh", "75 °C": "self-limited growth", "100 to 250 °C": "no growth of Rh, with solid C favoured", "275 to 425 °C": "self-limited growth, with solid C favoured", "450 to 650 °C": "self-limited growth"}, "°C": [100, 150, 200, 250, 300, 350, 400], "Rh in a cycle": [0, 0, 0.024, 0.12, 0.58, 1.4, 2.1], "Rh from the precursor alone, with no sink for its carbon": [0.016, 0.0086, 0, 0, 0, 0, 0], "Rh from the precursor alone, if its residues can form solids, and its carbon graphite, with no barrier": [0.016, 0.0086, 0, 0, 0.029, 0.75, 3.8], "earlier_cycles_that_did_grow_where_the_last_doesn't,_if_ten_or_more": {"100 °C": 31}, "C left in broken ligands by its first dose": [1.0, 8.2, 11, 13, 13, 13, 13], "at_50_°C_where_the_cycles_give_no_growth": {"left_on_each_nm2": {"CO*": 7.8}, "most_limiting_step": "CO* → CO(g), in the dose and purge of RhCp(CO)2. Its barrier on the bare face is 1.58 eV. Made ten times faster both ways, it raises the growth a few cycles later from 0.042 to 0.21, the most of 5 tried that pile up no residue. Over the last 20 of 200 more cycles the mean growth is 0.21 with that haste, and 0.042 without."}}, "rev-vdW-DF2, if every adsorbate crowds every other": {"50 °C": "no growth of Rh", "75 °C": "no growth of Rh, with solid C favoured", "100 to 200 °C": "self-limited growth, with solid C favoured", "225 to 250 °C": "no growth of Rh, with solid C favoured", "275 to 300 °C": "self-limited growth, with solid C favoured", "325 to 650 °C": "self-limited growth"}}, "one_simulated_cycle": {"about": "Cycle 3 of rev-vdW-DF2's simulation at 350 °C, on each nm². Only the largest amounts are given.", "doses": [{"dose": "RhCp(CO)2", "gases_given_off_less_taken_up": {"CO(g)": 11, "RhCp(CO)2(g)": -5.6, "H2(g)": 3.1, "CpH(g)": 1.7}, "left_after_its_purge": {"CCHCHCHC*": 4.0}}, {"dose": "H2", "gases_given_off_less_taken_up": {"H2(g)": -29, "CH4(g)": 16, "CpH(g)": 0.63, "C2H4(g)": 0.28}, "left_after_its_purge": {"C*": 0.055}}]}, "simulated_window_up_to_400_°C": {"rev-vdW-DF2": "100 and 300 to 400 °C", "r²SCAN+rVV10": "150 to 175 and 225 to 400 °C", "optB88-vdW": "325 to 400 °C", "RPBE": "75 °C", "agreement": "All have one, but no temperature is in all of them.", "rev-vdW-DF2, if every adsorbate crowds every other": "325 to 400 °C", "what the precursor's own deposition leaves of each window if its carbon can also become graphite with no barrier": {"rev-vdW-DF2": "100 and 300 to 400 °C", "r²SCAN+rVV10": "150 to 175 and 225 to 400 °C", "optB88-vdW": "325 to 400 °C", "RPBE": "75 °C"}, "caveat": "Within rev-vdW-DF2's window, a long dose of the precursor by itself favours solid C. It might go on decomposing on that solid, which the model can't show, so a real window may end far lower.", "solids_within_a_cycle": "At 350 °C rev-vdW-DF2 favours solid C after RhCp(CO)2, by 1.09 eV an atom. The model keeps such atoms on top, for another dose to remove, so a real film may be less pure, or that solid.", "self-limited growth, without the window's other conditions": {"rev-vdW-DF2": "100 to 400 °C", "r²SCAN+rVV10": "150 to 175 and 225 to 400 °C", "optB88-vdW": "100 to 400 °C", "RPBE": "75 and 275 to 400 °C"}}}